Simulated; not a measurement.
{"formula": "La10In3Sn3", "space_group": "P-62m", "property": "Bader charges", "method": {"name": "r²SCAN, with Bader's analysis of the density", "program": "our DFT code", "known_error": "In our tests on over 100 crystals, our DFT code's and VASP's mean charges of an element differed by 0.01 e in the median, and by about 0.3 e at most, in perchlorates, where our DFT code's match a calculation with all the electrons."}, "notes": ["Sites are numbered by element in the order of the structure's list, and are given only where an element's atoms differ by 0.05 e or more.", "A Bader charge is not an oxidation state: in a salt it's usually smaller, and in an alloy it also counts how the atoms share the space.", "Our own script averages the atoms' charges, and gives any maximum of the density on a bond between two like atoms of a non-metal or metalloid to those atoms.", "Electrons between the atoms, as in an electride, count as an atom's unless the density has a maximum there.", "The values leave out spin–orbit coupling.", "The remaining notes are on the crystal's structure and ground state.", "r²SCAN can give a metal moments that are too large, or that the real one lacks, and can choose the wrong order."], "caution": "The crystal's structure or ground state is in some doubt; see the notes after the results.", "values": {"mean_charges_e": {"La": 1.12, "In": -1.81, "Sn": -1.93}, "charges_of_unlike_sites_e": {"La1": 1.2, "La2": 1.09, "La3": 1.09}, "mean_basin_volumes_Å3": {"La": 29.7, "In": 43.8, "Sn": 43.3}}, "structure": {"cell": {"a": 9.653, "c": 6.919}, "sites": [["La", "3f", 0.2668, 0, 0], ["La", "3g", 0.7475, 0, 0.5], ["La", "4h", "1/3", "2/3", 0.2674], ["In", "3f", 0.6183, 0, 0], ["Sn", "3g", 0.3858, 0, 0.5]], "relaxed_in": "r²SCAN", "starting_structure": "a calculated one from the Alexandria database"}, "ground_state": {"method": "r²SCAN", "program": "our DFT code", "energy_above_hull_meV_per_atom": 38, "magnetic_order": "ferromagnetic", "kind_of_order_is_decided_in_this_method": false}, "notes_on_the_results": {"notes": ["The remaining notes are on the crystal's structure and ground state.", "The magnetic order is undecided, since the lowest states are too close to rank with confidence."]}, "run_times": {"this_property": ["Our DFT code, r²SCAN single point with Bader charges (16 atoms, 200 k-points, spin-polarised): 1.7 min on 16 vCPUs (AMD EPYC)."]}}